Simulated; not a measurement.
{"formula": "Tc3Ir", "space_group": "P6_3/mmc", "property": "electric field gradients and quadrupole couplings", "method": {"name": "r²SCAN", "program": "dft", "known_error": "These runs use's own PAW data, which differ from the ground state's."}, "notes": ["The gradients are for atoms at rest. Vzz is the tensor's principal value of largest size. A coupling is the size of eQVzz/h, for the isotope's tabulated quadrupole moment Q (Stone, IAEA, INDC(NDS)-0833, 2021).", "Spin–orbit coupling is left out, which can move the gradients at and beside Ir. In our tests it moved some heavy elements' by next to nothing, and Bi's in Bi₂Se₃ by over half."], "caution": "Some of these results are doubtful; see the notes after them.", "values": {"sites": {"Tc": {"Vzz_1e21_V_per_m2": -3.35, "asymmetry": 0.79, "isotope": "99Tc", "quadrupole_coupling_size_MHz": 10.4, "highest_NQR_line_MHz": 1.65}, "Ir": {"Vzz_1e21_V_per_m2": -5.83, "asymmetry": 0.0, "Vzz_axis": "along c", "isotope": "191Ir", "quadrupole_coupling_size_MHz": 115, "highest_NQR_line_MHz": 57.5}}}, "structure": {"cell": {"a": 5.492, "c": 4.332}, "sites": [["Tc", "6h", 0.8387, 0.6774, 0.25], ["Ir", "2c", "1/3", "2/3", 0.25]], "relaxed_in": "r²SCAN", "starting_structure": "a calculated one from the Materials Project"}, "ground_state": {"method": "r²SCAN", "program": "dft", "energy_above_hull_meV_per_atom": 0, "magnetic_order": "none"}, "notes_on_the_results": {"notes": ["By Löwdin's projections in the DFT code, Ir's d orbitals hold 7.87 electrons, and dxy + dx²−y² − (dxz + dyz)/2 − dz² is +0.01, with z along the axis of Vzz. These counts move charge from anions to cations, so they compare only between sites with like neighbours, and to about 0.03 electron. A positive imbalance makes Vzz more positive, but uneven p orbitals, which aren't counted, often outweigh it.", "The gradient at Ir is less sure than the known error says.", "At Tc, a coarser mesh of k-points may change the gradient by up to a quarter, or by 0.04 × 10²¹ V/m² where it is small."]}, "run_times": {"this_property": ["r²SCAN single point with electric field gradients (8 atoms, 4,275 k-points): 69 s on 4 vCPUs (Intel Xeon).", "r²SCAN single point with electric field gradients on a coarser k-mesh as a check (8 atoms, 2,160 k-points): 54 s on 4 vCPUs (Intel Xeon).", "r²SCAN single point (8 atoms, 972 k-points): 19 s on 4 vCPUs (Intel Xeon).", "Together these used 9.5 vCPU-minutes."]}}